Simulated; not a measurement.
{"formula": "K2PbCl4", "space_group": "Pbam", "property": "electric field gradients and quadrupole couplings", "method": {"name": "r²SCAN+rVV10", "program": "dft", "known_error": "In our tests on 74 crystals, 83 quadrupole couplings of various elements lay typically 10% from the measured ones, and within 25% four times in five, though small ones can be far off."}, "notes": ["The gradients are for atoms at rest. Vzz is the tensor's principal value of largest size. A coupling is the size of eQVzz/h, for the isotope's tabulated quadrupole moment Q (Stone, IAEA, INDC(NDS)-0833, 2021). A site's number counts its element's sites in the structure's order.", "Spin–orbit coupling is left out, which can move the gradients at and beside Pb. In our tests it moved some heavy elements' by next to nothing, and Bi's in Bi₂Se₃ by over half.", "We haven't compared a gradient at Pb with measurement, so the known error doesn't cover it.", "The remaining notes are on the crystal's structure and ground state.", "Without spin–orbit coupling, the gap in r²SCAN+rVV10 of a halide of Tl or Pb is typically about 10% too narrow.", "With spin–orbit coupling a gap in r²SCAN+rVV10 is usually too narrow, so it needn't be nearer the real one than the gap without."], "caution": "Some of these results are doubtful; see the notes after them.", "structure": {"cell": {"a": 7.739, "b": 12.482, "c": 4.423}, "sites": [["K", "4g", 0.0838, 0.3157, 0], ["Pb", "2b", 0, 0, 0.5], ["Cl", "4g", 0.2361, 0.0486, 0], ["Cl", "4h", 0.14, 0.7892, 0.5]], "relaxed_in": "r²SCAN+rVV10", "starting_structure": "a calculated one from the Alexandria database"}, "values": {"sites": {"K": {"Vzz_1e21_V_per_m2": 1.11, "asymmetry": 0.56, "isotope": "39K", "quadrupole_coupling_size_MHz": 1.62, "highest_NQR_line_MHz": 0.851}, "Pb": {"Vzz_1e21_V_per_m2": -12.4, "asymmetry": 0.84}, "Cl1": {"Vzz_1e21_V_per_m2": -3.94, "asymmetry": 0.41, "Vzz_axis": "at 85° to its shortest bond (to Pb)", "isotope": "35Cl", "quadrupole_coupling_size_MHz": 7.79, "highest_NQR_line_MHz": 4.0}, "Cl2": {"Vzz_1e21_V_per_m2": 3.47, "asymmetry": 0.01, "Vzz_axis": "towards a neighbouring Pb", "isotope": "35Cl", "quadrupole_coupling_size_MHz": 6.85, "highest_NQR_line_MHz": 3.43}}}, "ground_state": {"method": "r²SCAN+rVV10", "program": "dft", "energy_above_hull_meV_per_atom": 14, "magnetic_order": "none"}, "notes_on_the_results": {"notes": ["By Löwdin's projections, Cl1's p orbital along the axis of Vzz holds 1.93 electrons, and the two across it 1.83 each on average; Cl2's p orbital along the axis of Vzz holds 1.82 electrons, and the two across it 1.93 each on average. These counts move charge from anions to cations, so they compare only between sites with like neighbours, and to about 0.03 electron. In our tests an imbalance of under 0.2 electron followed the gradient poorly.", "Where the asymmetry is near 1, Vzz's sign and axis say little."]}, "run_times": {"this_property": ["r²SCAN+rVV10 single point with electric field gradients (14 atoms, 135 k-points): 24 s on 16 vCPUs (Intel Xeon).", "r²SCAN+rVV10 single point (14 atoms, 135 k-points): 14 s on 16 vCPUs (Intel Xeon).", "Together these used 10 vCPU-minutes."]}}